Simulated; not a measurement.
{"formula": "C4H7N3O5S", "space_group": "Cc", "property": "relaxed structure and formation energy", "method": {"name": "r²SCAN+rVV10", "program": "dft", "known_error": "On molecular and organic crystals with hydrogen in our tests, none with a Hubbard U, it put 14 formation energies 0.1 eV per atom below their measured enthalpies, and made volumes 5% too small, on average. Its competing phases and elements may have used any of our builds. Put on one zero, their energies agreed within 0.13 meV per atom in nine of ten, but about one magnetic run in fifty ended in another state."}, "notes": ["The hull is built from a list of measured and predicted phases of these elements, in the same method. Most of those were relaxed by a learned potential and then loosely by DFT, which in a few left the potential's cell as it was.", "The formation energy leaves out zero-point energy, which matters with so much hydrogen, and in our tests those of compounds rich in N–H bonds lay 0.06 to 0.19 eV per atom below their measured enthalpies.", "The cohesive energy is relative to free atoms, and not to free molecules.", "An organic compound can lie far above the hull and still keep, since its bonds change only over high barriers.", "The groups are judged by their atoms' distances, and leave out bonds to metals.", "A label such as C1 counts that element's sites, in the structure's order.", "The formation energy is relative to graphite, H₂ molecules, O₂ molecules, N₂ molecules and orthorhombic S₈.", "Our list of phases has no other structure of this formula, so none was compared.", "In a crystal of molecules, the gap in r²SCAN+rVV10 was typically 35 to 45% narrower than by G₀W₀ in our tests."], "structure": {"cell": {"a": 14.46, "b": 7.408, "c": 7.352, "beta": 110.24}, "sites": [["C", "4a", 0, 0.0504, 0], ["C", "4a", 0.0288, 0.3674, 0.0244], ["C", "4a", 0.3899, 0.2468, 0.2689], ["C", "4a", 0.4476, 0.0981, 0.3672], ["H", "4a", 0.0776, 0.4714, 0.1081], ["H", "4a", 0.1155, 0.1707, 0.2097], ["H", "4a", 0.1222, 0.1827, 0.6545], ["H", "4a", 0.2732, 0.3445, 0.0443], ["H", "4a", 0.2865, 0.1108, 0.0513], ["H", "4a", 0.3817, 0.4703, 0.7733], ["H", "4a", 0.4263, 0.0382, 0.8173], ["O", "4a", 0.0203, 0.1069, 0.556], ["O", "4a", 0.1881, 0.2464, 0.711], ["O", "4a", 0.2028, 0.4273, 0.4429], ["O", "4a", 0.2121, 0.1004, 0.4337], ["O", "4a", 0.3438, 0.272, 0.6685], ["N", "4a", 0.0547, 0.1959, 0.0882], ["N", "4a", 0.3114, 0.2332, 0.1119], ["N", "4a", 0.4185, 0.4142, 0.3427], ["S", "4a", 0.2386, 0.2633, 0.5546]], "relaxed_in": "r²SCAN+rVV10", "before_relaxation": {"source": "a measured one from the Crystallography Open Database", "space_group": "Cc", "cell": {"a": 14.676, "b": 7.435, "c": 7.574, "beta": 111.79}, "sites": [["C", "4a", 0, 0.0543, 0], ["C", "4a", 0.0252, 0.3712, 0.021], ["C", "4a", 0.389, 0.2467, 0.2667], ["C", "4a", 0.4451, 0.0972, 0.3641], ["H", "4a", 0.0637, 0.4701, 0.0878], ["H", "4a", 0.1005, 0.183, 0.1925], ["H", "4a", 0.1313, 0.211, 0.6465], ["H", "4a", 0.2776, 0.328, 0.0505], ["H", "4a", 0.294, 0.1294, 0.0615], ["H", "4a", 0.3885, 0.49, 0.7835], ["H", "4a", 0.4268, 0.022, 0.8199], ["O", "4a", 0.0207, 0.1018, 0.5567], ["O", "4a", 0.1911, 0.244, 0.7045], ["O", "4a", 0.1991, 0.4271, 0.444], ["O", "4a", 0.211, 0.1033, 0.4321], ["O", "4a", 0.3425, 0.2757, 0.6631], ["N", "4a", 0.0526, 0.2004, 0.0869], ["N", "4a", 0.3105, 0.2348, 0.1094], ["N", "4a", 0.4186, 0.4128, 0.3402], ["S", "4a", 0.2376, 0.2639, 0.5514]]}}, "values": {"formation_energy_eV_per_atom": -0.671, "energy_above_hull_meV_per_atom": 96, "cohesive_energy_eV_per_atom": 4.62, "band_gap_eV": 3.93, "gap_is_direct": false, "least_direct_gap_eV": 3.96, "density_g_per_cm3": 1.88, "volume_Å3_per_atom": 9.24, "magnetic_order": "none", "covalent_groups_of_non_metals_per_formula_unit": {"C4H6N3O": 1, "HSO4": 1}, "dimensions_of_bonding": 0, "is_polar": true, "nearest_neighbours_Å": {"H–N": 1.02, "H–O": 1.02, "C–H": 1.08, "C–O": 1.24, "C–N": 1.31, "O–S": 1.46}, "neighbours": {"C1": "1 O at 1.24 Å and 2 N at 1.36 Å", "C2": "1 H at 1.08 Å, 1 C at 1.36 Å and 1 N at 1.36 Å (C–C–N 122°)", "C3": "2 N at 1.31 and 1.36 Å and 1 C at 1.42 Å", "C4": "1 H at 1.08 Å and 2 C at 1.36 and 1.42 Å (C–C–C 118°)", "H1 and H7": "1 C at 1.08 Å", "H2, H4 and H5": "1 N at 1.02 to 1.03 Å, facing 1 O at 1.83 to 1.98 Å (N–H···O 168 to 173°)", "H3": "1 O at 1.02 Å, facing 1 O at 1.51 Å (O–H···O 173°)", "H6": "1 N at 1.04 Å, facing 1 O at 1.66 Å (N–H···O 169°)", "O1": "1 C at 1.24 Å", "O2": "1 H at 1.02 Å and 1 S at 1.57 Å", "O3, O4 and O5": "1 S at 1.46 to 1.47 Å", "N1 and N3": "1 H at 1.03 to 1.04 Å and 2 C at 1.36 Å (C–N–C 122 to 125°)", "N2": "2 H at 1.02 Å (117° apart) and 1 C at 1.31 Å", "S": "4 O (2 at 1.46, 1 at 1.47 and 1 at 1.57 Å)"}, "lowest_mixture_of_other_formulas": [{"formula": "NH4HCO3", "space_group": "Pccn", "share_of_atoms": 0.5, "formation_energy_eV_per_atom": -0.965, "structure_is_from": "the Materials Project"}, {"formula": "C3H3O3N3", "space_group": "C2/c", "share_of_atoms": 0.4, "formation_energy_eV_per_atom": -0.711, "structure_is_from": "the Materials Project"}, {"formula": "C", "share_of_atoms": 0.05}, {"formula": "S", "share_of_atoms": 0.05}], "energy_above_that_mixture_meV_per_atom": 96}, "measured": ["Measured at 120 K: a = 14.676 Å, b = 7.435 Å, c = 7.574 Å and β = 111.79° (Bensegueni et al., Acta Crystallographica C, 2009; COD 2017419). The relaxed volume is 3.7% smaller. In the measured cell, the relaxed fractional coordinates put every atom but H within 0.08 Å of its measured place, and every H within 0.27 Å. A measured place of H is often rough, above all where it was found with X-rays, which hardly see H and put it too near the atom that it is bonded to.", "Measured: volume 9.59 Å³/atom (120 K, diffraction)."], "notes_on_the_results": {"notes": ["DFT reaches this structure both by itself and after a learned potential has taken the relaxation's first steps. No distortion of lower symmetry was looked for, except any that an order of spins or orbitals brings, so the crystal may be unstable against one.", "The strongest bonds, judged by their lengths, form separate C₄H₆ON₃ and HSO₄ groups, and the shortest contact between those is H–O at 1.51 Å. Between atoms other than H it is O–O at 2.52 Å.", "The relaxed crystal is itself among the listed phases, and the Materials Project or the COD lists a sample in its space group.", "No moments survive from a start with parallel spins.", "The band gap is indirect, from a point near k = (0, 0.4, 0) to the zone-boundary point k = (1, 0, 0). The least direct gap lies at Γ. Here k is in the reciprocal axes of the conventional cell."]}, "run_times": {"relaxation_and_ground_state": ["The learned potential PET-MAD, first guess at the structure, which DFT may not use (40 atoms): 25 s on 4 vCPUs (AMD EPYC).", "r²SCAN+rVV10 single point, 2 runs (40 atoms, 3×3×3 k-mesh, spin-polarised): 8 to 11 s each on 16 vCPUs (AMD EPYC).", "r²SCAN+rVV10 relaxation, 4 runs (40 atoms): from 10 s (24 k-points, 2 steps) to 35 s (3×3×3 k-mesh, 13 steps) on 16 vCPUs, summing to 78 s.", "r²SCAN+rVV10 single point with band energies, 2 runs (40 atoms, 24 k-points): 12 s (bands at 20 k-points) and 15 s (bands at 63 k-points) on 16 vCPUs (AMD EPYC).", "Together these used 35 vCPU-minutes."]}}